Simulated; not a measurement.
{"material": "amorphous Ga₅₃In₂₅Al₁₂Zn₁₀ oxide", "family": "amorphous oxide semiconductors", "design": {"base": "Ga", "second": "Zn", "second_percent": 10, "third": "Al", "third_percent": 12, "fourth": "In", "fourth_percent": 25}, "nominal_atomic_percent": {"Al": 4.9, "Ga": 21.63, "In": 10.2, "O": 59.18, "Zn": 4.08}, "method": "One cell of this glass, which learned potentials quenched from the melt and DFT then relaxed. One cell's values scatter about the glass's. Springs kept the hot anions from pairing. So fast a quench leaves more disorder than a real glass has, and the composition may really crystallise or unmix. VASP then calculated the cells in r²SCAN+rVV10 at one k-point, without spin. A cell counts as relaxed if no force is over 0.15 eV/Å. A learned potential proposes how the ions follow a strain or a field, and directions in which it slides are pinned. That can leave one cell's modulus a fifth too high. The moduli are Voigt's averages, an upper bound. Neighbours are counted within 1.32 times the cation's usual distance to its three nearest anions, and their means are over the cations. The mean bond length averages each kind of bond's median. The formation energy is from the elements' crystals and molecules, whose runs had their own cutoff and k-meshes, with no correction. The electrons' responses are plain r²SCAN's. The spectrum is of independent electrons on a finer mesh, with the empty bands raised by HSE06's shift. Tauc's line is fitted where α is 30,000 to 200,000 per cm, and no gap is given where it ends well below the cells' lowest transitions. The index is at 633 nm, from ε∞ in a finite field, with that spectrum's dispersion.", "check_against_measurements": {"summary": "Against measurements on dense films and bulk glasses of oxides and oxynitrides, this method's mean error, and its root-mean-square error in a change, were: density 1% low and 5% (45 cases); Young's modulus 18% low and 21% (29 cases); index 1% high and 3% (34 cases); dielectric constant κ 3% low and 37% (76 cases); Tauc gap 13% low and 23% (31 cases, and 1 with no value). Over amorphous materials of all sorts, they were 1% high and 2% for 50 bond lengths, and 1% high and 13% for 53 coordination numbers. No formation energy or thermal conductivity was compared.", "properties": {"density": {"bar": "met", "least_change_taken_as_resolved": "12%"}, "Young's modulus": {"bar": "missed, with an error in a change of 21% (23% among films), against a bar of 11% and 64% for predicting no change", "least_change_taken_as_resolved": "26%"}, "refractive index": {"bar": "missed, with an error in a change of 4.1% among films, against a bar of 3.5% and 19% for predicting no change", "least_change_taken_as_resolved": "7%"}, "dielectric constant κ": {"bar": "missed, with an error in a change of 37% (45% among films), against a bar of 15% and 90% for predicting no change", "least_change_taken_as_resolved": "57%"}, "mean bond length": {"bar": "missed, with an error in a change of 2.7% among films, against a bar of 2% and 22% for predicting no change", "least_change_taken_as_resolved": "4%"}, "mean coordination number": {"bar": "missed, with an error in a change of 13% (15% among films), against a bar of 10% and 69% for predicting no change", "least_change_taken_as_resolved": "17%"}}}, "atoms_in_the_cell": {"Al": 5, "Ga": 21, "In": 10, "O": 58, "Zn": 4}, "density_g_per_cm3": 5.202, "youngs_modulus_gpa": 101.271, "mean_coordination": 4.65, "mean_bond_length_angstrom": 1.953, "formation_energy_ev_per_atom": -2.05, "static_dielectric_constant": 10.774, "refractive_index": 1.891, "bulk_modulus_gpa": 96.048, "shear_modulus_gpa": 38.236, "electronic_dielectric_constant": 3.452, "hse06_gap_between_levels_at_gamma_ev": 2.978, "failures": [], "structure_from_the_learned_potential": {"cubic_cell_side_angstrom": 10.816, "positions_angstrom": {"Al": [[8.19, 0.637, 0.025], [1.685, 3.862, 1.48], [0.752, 2.2, 6.768], [4.074, 3.023, 2.505], [5.163, 1.868, 10.719]], "Ga": [[0.918, 3.88, 9.032], [1.43, 1.656, 3.591], [3.882, 8.688, 8.071], [4.159, 9.735, 0.021], [0.083, 6.139, 0.125], [7.756, 5.63, 1.487], [4.333, 8.01, 4.141], [5.834, 7.191, 6.62], [1.731, 5.647, 3.915], [7.907, 3.223, 10.201], [0.259, 5.343, 6.242], [0.949, 9.186, 0.626], [8.904, 4.868, 4.287], [3.088, 0.787, 8.51], [4.538, 0.109, 3.029], [3.392, 5.633, 7.4], [8.555, 2.697, 5.965], [5.641, 5.602, 3.679], [0.022, 1.809, 0.556], [3.766, 4.573, 10.268], [6.341, 8.412, 2.137]], "In": [[5.854, 0.236, 6.104], [0.867, 8.367, 7.865], [10.085, 10.334, 5.977], [8.73, 5.755, 8.029], [5.7, 3.141, 7.753], [7.044, 2.247, 2.81], [8.711, 8.113, 0.168], [8.066, 9.066, 8.131], [1.409, 9.074, 3.967], [9.596, 10.206, 2.638]], "O": [[9.397, 6.322, 1.156], [1.122, 9.292, 5.962], [4.302, 4.152, 6.633], [3.214, 1.507, 3.033], [4.2, 6.209, 10.781], [1.087, 3.14, 10.697], [2.486, 7.24, 3.536], [2.686, 7.325, 7.736], [5.296, 1.935, 1.652], [0.596, 2.602, 2.213], [0.39, 0.208, 3.84], [0.29, 8.684, 2.257], [7.68, 10.139, 6.428], [7.546, 3.876, 1.079], [9.978, 1.577, 6.344], [0.115, 7.938, 10.282], [5.012, 8.923, 6.611], [2.556, 4.098, 3.287], [5.869, 0.832, 4.084], [1.444, 5.617, 1.261], [7.634, 7.296, 6.539], [10.047, 9.613, 7.936], [6.131, 8.697, 3.983], [4.888, 6.952, 2.596], [0.31, 3.816, 7.281], [6.774, 7.045, 0.811], [6.952, 2.116, 6.504], [2.093, 5.378, 5.795], [3.923, 0.69, 10.261], [5.138, 6.287, 8.045], [1.707, 2.267, 5.312], [8.088, 8.974, 1.923], [4.932, 3.286, 9.684], [10.708, 5.375, 4.355], [10.456, 6.707, 7.229], [0.074, 0.003, 0.664], [8.356, 0.917, 1.784], [5.197, 9.858, 1.574], [7.526, 4.117, 8.674], [5.35, 3.836, 3.443], [9.394, 9.188, 4.448], [6.832, 1.602, 10.212], [2.553, 4.743, 8.876], [3.5, 9.65, 3.935], [9.322, 1.985, 10.318], [3.372, 3.585, 0.981], [10.335, 5.066, 9.558], [4.908, 6.481, 5.164], [8.847, 4.577, 6.143], [2.527, 9.852, 8.542], [8.511, 3.042, 4.079], [5.05, 8.83, 9.518], [7.536, 5.746, 3.388], [1.634, 1.852, 8.228], [4.56, 1.197, 7.457], [2.728, 8.802, 0.691], [7.863, 7.264, 9.215], [8.13, 9.917, 10.064]], "Zn": [[5.752, 6.981, 9.872], [3.179, 6.953, 1.426], [3.092, 3.558, 5.361], [7.728, 8.59, 5.005]]}}, "structure_relaxed_by_dft": {"cubic_cell_side_angstrom": 10.791, "positions_angstrom": {"Al": [[8.177, 0.638, 0.015], [1.69, 3.852, 1.483], [0.75, 2.196, 6.743], [4.076, 3.013, 2.492], [5.154, 1.875, 10.687]], "Ga": [[0.911, 3.848, 8.997], [1.428, 1.647, 3.591], [3.869, 8.675, 8.047], [4.156, 9.717, 0.008], [0.087, 6.104, 0.123], [7.731, 5.606, 1.494], [4.314, 8.009, 4.154], [5.823, 7.17, 6.613], [1.728, 5.637, 3.883], [7.898, 3.221, 10.167], [0.265, 5.349, 6.219], [0.949, 9.157, 0.621], [8.886, 4.865, 4.271], [3.073, 0.798, 8.494], [4.535, 0.114, 3.013], [3.382, 5.617, 7.363], [8.536, 2.696, 5.946], [5.615, 5.591, 3.684], [0.015, 1.804, 0.568], [3.756, 4.577, 10.235], [6.322, 8.384, 2.141]], "In": [[5.835, 0.227, 6.07], [0.854, 8.358, 7.876], [10.029, 10.298, 5.984], [8.71, 5.75, 8.002], [5.694, 3.137, 7.728], [7.04, 2.245, 2.797], [8.701, 8.081, 0.175], [8.012, 9.056, 8.126], [1.388, 9.052, 3.981], [9.574, 10.169, 2.633]], "O": [[9.384, 6.285, 1.171], [1.119, 9.299, 5.98], [4.313, 4.14, 6.598], [3.205, 1.503, 3.005], [4.174, 6.221, 10.755], [1.085, 3.143, 10.684], [2.482, 7.243, 3.537], [2.675, 7.315, 7.704], [5.292, 1.922, 1.643], [0.587, 2.612, 2.225], [0.376, 0.202, 3.826], [0.287, 8.643, 2.252], [7.667, 10.114, 6.405], [7.522, 3.846, 1.089], [9.957, 1.568, 6.319], [0.122, 7.902, 10.243], [4.995, 8.908, 6.577], [2.573, 4.082, 3.276], [5.875, 0.839, 4.065], [1.443, 5.609, 1.291], [7.626, 7.27, 6.523], [9.998, 9.587, 7.946], [6.115, 8.697, 3.992], [4.878, 6.949, 2.598], [0.288, 3.809, 7.24], [6.76, 7.021, 0.805], [6.938, 2.096, 6.488], [2.1, 5.369, 5.771], [3.904, 0.706, 10.245], [5.13, 6.254, 8.038], [1.728, 2.258, 5.308], [8.077, 8.928, 1.939], [4.931, 3.29, 9.656], [10.684, 5.379, 4.324], [10.437, 6.708, 7.22], [0.055, 10.781, 0.654], [8.346, 0.912, 1.775], [5.193, 9.831, 1.564], [7.497, 4.123, 8.647], [5.348, 3.817, 3.437], [9.406, 9.124, 4.44], [6.816, 1.594, 10.175], [2.535, 4.74, 8.844], [3.478, 9.654, 3.94], [9.307, 1.978, 10.276], [3.374, 3.579, 0.974], [10.286, 5.032, 9.532], [4.874, 6.463, 5.169], [8.802, 4.581, 6.127], [2.508, 9.829, 8.56], [8.51, 3.033, 4.057], [5.069, 8.82, 9.477], [7.507, 5.75, 3.394], [1.608, 1.865, 8.226], [4.548, 1.188, 7.433], [2.729, 8.788, 0.699], [7.845, 7.243, 9.199], [8.095, 9.883, 10.059]], "Zn": [[5.754, 6.952, 9.848], [3.165, 6.957, 1.437], [3.113, 3.559, 5.311], [7.725, 8.547, 4.981]]}}, "run_times": ["melt and quench on the learned potential PET-MAD-S 1.6 (with VASP's single points, to correct its pressure), 6 runs (98 atoms): 2,013 to 3,335 s each on 16 vCPUs (Intel Xeon).", "r²SCAN+rVV10 relaxation in VASP, 6 runs (98 atoms): 1,752 to 6,381 s each on 16 vCPUs (AMD EPYC, Intel Xeon).", "r²SCAN response to a field in VASP, 4 runs (98 atoms): 1,890 to 4,122 s each on 16 vCPUs (AMD EPYC, Intel Xeon).", "r²SCAN+rVV10 force constants in VASP, 4 runs (98 atoms): 1,407 to 2,267 s each on 16 vCPUs (AMD EPYC, Intel Xeon).", "r²SCAN+rVV10 elastic constants in VASP, 6 runs (98 atoms): 1,969 to 4,345 s each on 16 vCPUs (AMD EPYC, Intel Xeon).", "HSE06 levels in VASP, 4 runs (98 atoms): 198 to 1,166 s each on 16 vCPUs (AMD EPYC, Intel Xeon).", "r²SCAN optical spectrum in VASP, 4 runs (98 atoms): 1,939 to 3,809 s each on 16 vCPUs (AMD EPYC, Intel Xeon)."]}